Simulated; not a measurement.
{"material": "LaRu₂ on Ge(110)", "family": "metallic compounds on silicon and germanium", "design": {"semiconductor": "Ge", "face": "(110)", "contact": "LaRu2"}, "name": "LaRu₂ on Ge(110)", "semiconductor": "Ge", "semiconductor_face": "(110)", "contact": "LaRu2", "contact_structure": "relaxed from COD 1523459", "contact_space_group": "Fd-3m", "spin": "none, so any magnetic order is left out", "terminating_element": null, "segregated_element": null, "method": "Periodic cells of alternating semiconductor and contact, each with two interfaces and its own orientation of the contact, which takes the strain. The learned potential PET-MAD chose each cell's endings and arrangement. Our DFT code then relaxed all but the semiconductor's middle in r²SCAN (PAW, 480 eV). A barrier joins r²SCAN's Fermi level to the bulk's HSE06 band edges through the electrostatic potential in that middle, with spin–orbit coupling in the valence edge. It and the interface energy are means of the cell's two interfaces. The interface energy is against the bulk semiconductor and the strained contact, whose strain energy is the learned potential's, at the chemical potentials given, which are in the middle of any range that is left free, and against the pure element for any added atoms. That with no reservoir has each cell at the potentials that favour it least, of those that the two crystals allow. A relaxation has settled once its forces are under 0.12 eV/Å and the next step promises under 0.03 eV, or once they are under 0.35 eV/Å and two steps have gained under 0.03 eV.", "check_against_measurements": {"summary": "This method failed its comparison with measurements on such contacts. Against published barriers of 12 compound contacts on Si and Ge, half of them sputtered nitrides and most with one reading, it was 0.30 eV off (root mean square). The difference between two contacts was 0.36 eV off, which is worse than the 0.26 eV of predicting none, and had the right sign in only 7 of 18 pairs that differ by 0.2 eV or more. Three of the nitrides, including the worst miss, had an amorphous layer at the interface, which the calculation lacks, but it fails without them too. SiGe and interface energies are unchecked. So these values are this method's, and aren't known to be a real contact's.", "properties": {}}, "known_limit": "In the comparison with measurements, six of the seven contacts on Ge whose electron barriers were calculated under 0.35 eV measure 0.49 to 0.60 eV. So a low calculated electron barrier on Ge, or a high one for holes, is probably not a real contact's.", "notes": ["every interface is clean and at 0 K; the search lets the outer 3 to 4 Å of each crystal mix, which for a reactive metal can take up most or all of the contact, as that may be only 11 Å thick", "the search is short and can miss the lowest arrangement, and the barriers have no image lowering or band bending", "the k-mesh is shifted to leave out the zone's centre, so states at a band's very edge aren't sampled; a negative barrier means that the Fermi level lies in the band, and its size is rough", "VASP supplied the band edges' small steps from the k-mesh to the true extrema, and the spin–orbit shift"], "caution": "Some of these results are doubtful; see the notes after them.", "electron_barrier_eV": 0.78, "hole_barrier_eV": -0.13, "hse06_band_gap_eV": 0.65, "interface_energy_J_per_m2": -1.79, "interface_energy_with_no_reservoir_J_per_m2": -1.65, "values_are": "means over the cells", "cells_without_a_result": 0, "barrier_standard_error_eV": 0.14, "barrier_standard_error_is": "from the 0.14 eV by which such a contact's cells usually scatter", "chemical_potentials_against_the_elements_eV": {"Ge": 0.0, "La": -0.15, "Ru": -0.08}, "cells": [{"contact_face": "(110)", "contact_strains_percent": [4.6, 4.6], "area_angstrom2": 45.6, "formula": "Ge50La16Ru22", "electron_barrier_eV": 0.78, "hole_barrier_eV": -0.13, "interface_energy_J_per_m2": -1.79, "depth_of_the_deepest_atom_whose_bonding_differs_from_the_bulks_angstrom": 4.0, "k_mesh": [6, 4, 1], "largest_force_eV_per_angstrom": 0.089, "relaxation_settled": true, "thickest_mixed_layer_angstrom": 4.9, "contact_atoms": 38, "contact_atoms_over_3.6_angstrom_from_the_semiconductors": 16, "structure_from_the_learned_potential": {"lattice_angstrom": [[0.0, 5.676, 0.0], [-8.027, 0.0, 0.0], [3.758, -0.055, 41.692]], "species": ["Ru", "La", "La", "Ru", "Ru", "Ru", "Ge", "Ge", "La", "La", "Ge", "Ge", "Ru", "Ge", "Ge", "La", "Ru", "Ge", "La", "Ge", "Ge", "Ge", "Ge", "Ge", "Ge", "Ge", "Ge", "Ge", "Ge", "Ge", "Ge", "Ge", "Ge", "Ge", "Ge", "Ge", "Ge", "Ge", "Ge", "Ge", "Ge", "Ge", "Ge", "Ge", "Ge", "Ge", "Ge", "Ge", "Ge", "Ge", "Ge", "Ge", "Ge", "Ge", "Ge", "Ge", "La", "La", "Ge", "Ge", "Ge", "Ru", "Ge", "Ge", "La", "Ru", "La", "Ge", "Ru", "Ru", "Ru", "Ru", "La", "La", "Ru", "Ru", "La", "La", "Ru", "Ru", "Ru", "Ru", "La", "La", "Ru", "Ru", "Ru", "Ru"], "cartesian_positions_angstrom": [[-6.919, 3.601, -17.136], [-4.148, 5.116, -17.139], [-2.12, 2.223, -17.118], [-7.261, 0.611, -16.907], [-1.117, 4.328, -15.556], [-5.038, 2.237, -15.531], [-7.489, 2.349, -15.138], [-3.359, 3.758, -14.433], [-6.237, 5.219, -14.282], [-2.028, 0.771, -14.003], [-0.58, 3.417, -13.133], [-4.896, 2.179, -12.999], [-4.546, 4.565, -12.212], [-3.214, 0.984, -11.308], [-6.857, 4.116, -11.214], [-2.373, 3.808, -10.715], [-5.295, 2.324, -10.52], [-4.963, -0.058, -9.87], [-7.838, 1.203, -10.364], [-4.04, 4.194, -7.982], [-8.031, 4.425, -8.177], [-6.072, 2.817, -8.108], [-1.885, 2.723, -8.055], [-6.02, 1.419, -6.02], [-2.007, 1.419, -6.02], [-4.013, 0.0, -6.02], [0.0, 0.0, -6.02], [-4.013, 4.257, -4.013], [0.0, 4.257, -4.013], [-2.007, 2.838, -4.013], [-6.02, 2.838, -4.013], [-2.007, 1.419, -2.007], [-6.02, 1.419, -2.007], [0.0, 0.0, -2.007], [-4.013, 0.0, -2.007], [0.0, 4.257, 0.0], [-4.013, 4.257, 0.0], [-6.02, 2.838, 0.0], [-2.007, 2.838, 0.0], [-6.02, 1.419, 2.007], [-2.007, 1.419, 2.007], [-4.013, 0.0, 2.007], [0.0, 0.0, 2.007], [-4.013, 4.257, 4.013], [0.0, 4.257, 4.013], [-2.007, 2.838, 4.013], [-6.02, 2.838, 4.013], [-2.007, 1.419, 6.02], [-6.02, 1.419, 6.02], [0.0, 0.0, 6.02], [-4.013, 0.0, 6.02], [-3.987, 4.155, 7.936], [-6.108, 2.762, 8.147], [-1.947, 2.759, 8.074], [-0.009, 4.392, 8.146], [-3.392, 0.09, 9.738], [-8.236, 1.161, 10.274], [-4.134, 2.771, 10.7], [-5.46, 0.143, 11.256], [-1.401, 3.912, 11.415], [-6.909, 3.78, 11.579], [-3.009, 5.51, 12.249], [-1.487, 1.751, 13.098], [-5.014, 4.467, 13.448], [-6.158, 1.714, 14.127], [-3.13, 3.172, 14.315], [-0.382, 4.68, 14.332], [-3.219, 0.548, 14.66], [-1.167, 1.841, 15.846], [-5.466, 4.64, 15.88], [-7.259, 3.178, 16.854], [-7.228, 0.47, 16.914], [-4.33, 1.921, 17.114], [-2.289, 4.574, 17.084], [-1.35, 1.782, 18.342], [-5.253, 4.756, 18.42], [-0.21, 4.726, 19.526], [-6.382, 1.888, 19.613], [-3.31, 0.462, 19.505], [-3.28, 3.279, 19.592], [-5.394, 4.76, 20.943], [-1.234, 1.967, 20.927], [-4.26, 2.002, 22.092], [-2.348, 4.883, 21.96], [-7.374, 3.368, 22.121], [-7.3, 0.521, 22.138], [-1.429, 2.108, 23.433], [-5.223, 4.905, 23.444]]}, "structure_relaxed_in_r2scan": {"lattice_angstrom": [[0.0, 5.676, 0.0], [-8.027, 0.0, 0.0], [3.692, 0.028, 41.667]], "species": ["Ru", "La", "La", "Ru", "Ru", "Ru", "Ge", "Ge", "La", "La", "Ge", "Ge", "Ru", "Ge", "Ge", "La", "Ru", "Ge", "La", "Ge", "Ge", "Ge", "Ge", "Ge", "Ge", "Ge", "Ge", "Ge", "Ge", "Ge", "Ge", "Ge", "Ge", "Ge", "Ge", "Ge", "Ge", "Ge", "Ge", "Ge", "Ge", "Ge", "Ge", "Ge", "Ge", "Ge", "Ge", "Ge", "Ge", "Ge", "Ge", "Ge", "Ge", "Ge", "Ge", "Ge", "La", "La", "Ge", "Ge", "Ge", "Ru", "Ge", "Ge", "La", "Ru", "La", "Ge", "Ru", "Ru", "Ru", "Ru", "La", "La", "Ru", "Ru", "La", "La", "Ru", "Ru", "Ru", "Ru", "La", "La", "Ru", "Ru", "Ru", "Ru"], "cartesian_positions_angstrom": [[-6.858, 3.565, -17.182], [-4.055, 5.077, -17.189], [-2.04, 2.152, -17.143], [-7.251, 0.58, -16.859], [-1.054, 4.365, -15.612], [-4.964, 2.249, -15.55], [-7.426, 2.388, -15.156], [-3.259, 3.758, -14.453], [-6.124, 5.223, -14.341], [-1.924, 0.772, -13.944], [-0.501, 3.495, -13.166], [-4.832, 2.187, -13.004], [-4.476, 4.554, -12.214], [-3.184, 0.963, -11.285], [-6.775, 4.158, -11.193], [-2.344, 3.754, -10.779], [-5.218, 2.377, -10.49], [-4.89, -0.02, -9.843], [-7.837, 1.193, -10.288], [-4.019, 4.184, -8.003], [-8.028, 4.437, -8.162], [-6.068, 2.832, -8.097], [-1.864, 2.72, -8.062], [-6.02, 1.419, -6.02], [-2.007, 1.419, -6.02], [-4.013, 0.0, -6.02], [0.0, 0.0, -6.02], [-4.013, 4.257, -4.013], [0.0, 4.257, -4.013], [-2.007, 2.838, -4.013], [-6.02, 2.838, -4.013], [-2.007, 1.419, -2.007], [-6.02, 1.419, -2.007], [0.0, 0.0, -2.007], [-4.013, 0.0, -2.007], [0.0, 4.257, 0.0], [-4.013, 4.257, 0.0], [-6.02, 2.838, 0.0], [-2.007, 2.838, 0.0], [-6.02, 1.419, 2.007], [-2.007, 1.419, 2.007], [-4.013, 0.0, 2.007], [0.0, 0.0, 2.007], [-4.013, 4.257, 4.013], [0.0, 4.257, 4.013], [-2.007, 2.838, 4.013], [-6.02, 2.838, 4.013], [-2.007, 1.419, 6.02], [-6.02, 1.419, 6.02], [0.0, 0.0, 6.02], [-4.013, 0.0, 6.02], [-3.975, 4.196, 7.964], [-6.1, 2.791, 8.154], [-1.969, 2.77, 8.054], [-0.007, 4.438, 8.208], [-3.17, 0.128, 9.7], [-8.122, 1.239, 10.268], [-4.14, 2.842, 10.738], [-5.37, 0.216, 11.213], [-1.425, 3.986, 11.489], [-6.897, 3.899, 11.594], [-3.038, 5.598, 12.269], [-1.395, 1.725, 13.086], [-5.026, 4.486, 13.433], [-6.217, 1.751, 14.217], [-3.109, 3.15, 14.213], [-0.329, 4.687, 14.433], [-3.242, 0.485, 14.662], [-1.26, 1.859, 15.807], [-5.245, 4.799, 15.87], [-7.326, 3.289, 16.786], [-7.303, 0.428, 16.938], [-4.33, 1.998, 17.066], [-2.346, 4.644, 17.133], [-1.33, 1.848, 18.296], [-5.353, 4.802, 18.399], [-0.277, 4.731, 19.498], [-6.426, 1.955, 19.481], [-3.359, 0.563, 19.457], [-3.341, 3.352, 19.624], [-5.479, 4.861, 20.886], [-1.253, 1.968, 20.843], [-4.304, 2.048, 22.028], [-2.382, 4.946, 21.884], [-7.413, 3.44, 22.144], [-7.317, 0.644, 22.026], [-1.444, 2.201, 23.396], [-5.244, 4.896, 23.402]]}}], "notes_on_the_results": {"notes": ["at hole barriers under 0.02 eV the Fermi level is inside r²SCAN's own valence band, whose holes may hold the barrier up", "in its cell the two crystals have mixed, so the interface isn't abrupt: the barrier there is that of the mixed layer found, and not of the contact's own crystal and face, and the interface energy includes the heat of that reaction, as far as this thin cell and short search let it go", "the search could add or remove atoms at the chemical potentials given, as if from a reservoir, and the interface energy includes what that gained; had the two crystals been their only source, with pure elements left over, the same cells would give −1.65 J/m², or less if those elements reacted in turn", "the learned potential has this contact's own cell up to 5% from r²SCAN's, so its choice of cells, and the strain energy that the interface energy rests on, are less sure"]}, "run_times": ["structure search with the learned potential PET-MAD, 4 runs (88 to 171 atoms): 353 to 1,232 s each on 16 vCPUs (AMD EPYC, Intel Xeon).", "r²SCAN relaxation in our DFT code (88 atoms): 147 s on 16 vCPUs (AMD EPYC).", "r²SCAN single point in our DFT code (88 atoms): 302 s on 16 vCPUs (AMD EPYC)."]}